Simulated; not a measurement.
{"formula": "(H3O)SO3F", "space_group": "Pnma", "property": "orbital make-up of the electronic states", "method": {"name": "r²SCAN+rVV10, with Löwdin's projections of the states", "program": "our DFT code", "known_error": "In our tests on 61 crystals, our DFT code and VASP agreed within 0.05 eV on a centre and 1 point on a share nine times in ten, but another choice of orbitals often changes a share by 10 to 60% of itself, and typically moves a centre by 0.1 eV, or by 0.3 for an early metal's d and 0.7 for a metal's p."}, "notes": ["Our DFT code projects the states on free atoms' orbitals, made orthogonal by Löwdin's method, and our own script averages over energy, so counts and shares are approximate.", "A shell's centre is the mean energy of the middle 80% of its filled states, over all its element's atoms, and its marks are the means around their 10% and 90% points. Its count includes its share of the bonds, so a formally empty shell has one too.", "What a shell has below the lowest energy that is counted, as in the 2s bands of N, O and F, is left out, so its count can be short.", "Energies are from the valence-band top, and states are counted down to −12 eV. A shell may have gaps between its marks, so its centre is a mean and needn't be a level. Weight in a distant band can pull a mark far out, and the centre too.", "The shares of the highest filled and the lowest empty state are means over any states that are degenerate with them. Those within 0.3 eV can differ, since a flatter band nearby can outweigh that state.", "The remaining notes are on the crystal's structure and ground state.", "In a crystal of molecules, the gap in r²SCAN+rVV10 was typically 35 to 45% narrower than by G₀W₀ in our tests."], "caution": "Some of these results are doubtful; see the notes after them.", "values": {"filled_shells": {"H 1s": {"electrons_per_atom": 0.4, "centre_eV": -8.23, "lower_mark_eV": -9.5, "upper_mark_eV": -6.2}, "S 3p": {"electrons_per_atom": 1.3, "centre_eV": -6.03, "lower_mark_eV": -8.6, "upper_mark_eV": -2.7}, "O 2p": {"electrons_per_atom": 4.9, "centre_eV": -3.31, "lower_mark_eV": -8.0, "upper_mark_eV": -0.6}, "F 2p": {"electrons_per_atom": 5.4, "centre_eV": -4.72, "lower_mark_eV": -8.6, "upper_mark_eV": -2.1}}, "shares_within_0.3_eV_of_the_valence_band_top_percent": {"O 2p": 99, "the rest": 1}, "shares_within_0.3_eV_of_the_conduction_band_bottom_percent": {"H 1s": 35, "O 2p": 7, "F 2p": 4, "S 3p": 1, "the rest": 53}, "shares_of_the_highest_filled_state_percent": {"O 2p": 99, "the rest": 1}, "shares_of_the_lowest_empty_state_percent": {"H 1s": 37, "O 2p": 6, "F 2p": 4, "S 3p": 1, "the rest": 53}}, "structure": {"cell": {"a": 7.726, "b": 6.338, "c": 7.181}, "sites": [["H", "4c", 0.2322, 0.25, 0.0813], ["H", "8d", 0.0728, 0.1198, 0.1848], ["S", "4c", 0.0464, 0.25, 0.6919], ["O", "4c", 0.1489, 0.25, 0.1853], ["O", "4c", 0.4153, 0.25, 0.9498], ["O", "8d", 0.0606, 0.0594, 0.8024], ["F", "4c", 0.2214, 0.25, 0.5781]], "relaxed_in": "r²SCAN+rVV10", "starting_structure": "a calculated one from the Materials Project"}, "ground_state": {"method": "r²SCAN+rVV10", "program": "our DFT code", "energy_above_hull_meV_per_atom": 0, "magnetic_order": "none"}, "notes_on_the_results": {"notes": ["The rest of the states lies in shells that aren't named, such as most elements' outer s, or in no orbital, as between the atoms. At the conduction-band bottom it is so large that the named shells are a poor description."]}, "run_times": {"this_property": ["Our DFT code, r²SCAN+rVV10 single point with density of states (36 atoms, 4×4×4 k-mesh, 504-point k-mesh for the density of states): 41 s on 16 vCPUs (AMD EPYC)."]}}